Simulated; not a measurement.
{"formula": "Ta3W2", "space_group": "I4/mmm", "property": "electric field gradients and quadrupole couplings", "method": {"name": "r²SCAN", "program": "dft", "known_error": "In our tests on 74 crystals, 83 quadrupole couplings of various elements lay typically 10% from the measured ones, and within 25% four times in five, though small ones can be far off."}, "notes": ["The gradients are for atoms at rest. Vzz is the tensor's principal value of largest size. A coupling is the size of eQVzz/h, for the isotope's tabulated quadrupole moment Q (Stone, IAEA, INDC(NDS)-0833, 2021). A site's number counts its element's sites in the structure's order.", "Spin–orbit coupling is left out, which can move the gradients at and beside Ta and W. In our tests it moved some heavy elements' by next to nothing, and Bi's in Bi₂Se₃ by over half.", "We haven't compared a gradient at W with measurement, so the known error doesn't cover it."], "caution": "Some of these results are doubtful; see the notes after them.", "structure": {"cell": {"a": 3.241, "c": 16.232}, "sites": [["Ta", "2a", 0, 0, 0], ["Ta", "4e", 0, 0, 0.1961], ["W", "4e", 0, 0, 0.4]], "relaxed_in": "r²SCAN", "starting_structure": "a calculated one from the Alexandria database"}, "values": {"sites": {"Ta1": {"Vzz_1e21_V_per_m2": -4.21, "asymmetry": 0.0, "Vzz_axis": "along c", "isotope": "181Ta", "quadrupole_coupling_size_MHz": 322, "highest_NQR_line_MHz": 69.1}, "Ta2": {"Vzz_1e21_V_per_m2": 2.08, "asymmetry": 0.0, "Vzz_axis": "along c", "isotope": "181Ta", "quadrupole_coupling_size_MHz": 159, "highest_NQR_line_MHz": 34.1}, "W": {"Vzz_1e21_V_per_m2": 1.13, "asymmetry": 0.0}}}, "ground_state": {"method": "r²SCAN", "program": "dft", "energy_above_hull_meV_per_atom": 5, "magnetic_order": "none"}, "notes_on_the_results": {"notes": ["By Löwdin's projections, Ta1's d orbitals hold 4.07 electrons, and dxy + dx²−y² − (dxz + dyz)/2 − dz² is −0.01, with z along the axis of Vzz; Ta2's d orbitals hold 4.11 electrons, and dxy + dx²−y² − (dxz + dyz)/2 − dz² is 0.00, with z along the axis of Vzz. These counts move charge from anions to cations, so they compare only between sites with like neighbours, and to about 0.03 electron. A positive imbalance makes Vzz more positive, but uneven p orbitals, which aren't counted, often outweigh it.", "At W, a coarser mesh of k-points may change the gradient by up to a quarter, or by 0.04 × 10²¹ V/m² where it is small."]}, "run_times": {"this_property": ["r²SCAN single point with electric field gradients (5 atoms, 5,400 k-points): 7 s on 16 vCPUs (AMD EPYC).", "r²SCAN single point with electric field gradients (5 atoms, 2,304 k-points): 13 s on 4 vCPUs (AMD EPYC).", "r²SCAN single point (5 atoms, 1,125 k-points): 10 s on 4 vCPUs (AMD EPYC).", "Together these used 3.4 vCPU-minutes."]}}